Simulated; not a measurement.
{"material": "amorphous Zr₄₃Hf₃₇Mg₂₀ oxynitride with 7% N", "family": "amorphous high-κ oxides", "design": {"base": "Zr", "second": "Mg", "second_percent": 20, "third": "Hf", "third_percent": 37, "fourth": null, "fourth_percent": 0, "nitrogen": 7}, "nominal_atomic_percent": {"Hf": 13.51, "Mg": 7.3, "N": 4.44, "O": 59.05, "Zr": 15.7}, "method": "One cell of this glass, which learned potentials quenched from the melt and DFT then relaxed. One cell's values scatter about the glass's. Springs kept the hot anions from pairing. So fast a quench leaves more disorder than a real glass has, and the composition may really crystallise or unmix. VASP then calculated the cells in r²SCAN+rVV10 at one k-point, without spin. A cell counts as relaxed if no force is over 0.15 eV/Å. A learned potential proposes how the ions follow a strain or a field, and directions in which it slides are pinned. That can leave one cell's modulus a fifth too high. The moduli are Voigt's averages, an upper bound. Neighbours are counted within 1.32 times the cation's usual distance to its three nearest anions, and their means are over the cations. The mean bond length averages each kind of bond's median. The formation energy is from the elements' crystals and molecules, whose runs had their own cutoff and k-meshes, with no correction. The electrons' responses are plain r²SCAN's. The spectrum is of independent electrons on a finer mesh, with the empty bands raised by HSE06's shift. Tauc's line is fitted where α is 30,000 to 200,000 per cm, and no gap is given where it ends well below the cells' lowest transitions. The index is at 633 nm, from ε∞ in a finite field, with that spectrum's dispersion.", "check_against_measurements": {"summary": "Against measurements on dense films and bulk glasses of oxides and oxynitrides, this method's mean error, and its root-mean-square error in a change, were: density 1% low and 5% (45 cases); Young's modulus 18% low and 21% (29 cases); index 1% high and 3% (34 cases); dielectric constant κ 3% low and 37% (76 cases); Tauc gap 13% low and 23% (31 cases, and 1 with no value). Over amorphous materials of all sorts, they were 1% high and 2% for 50 bond lengths, and 1% high and 13% for 53 coordination numbers. No formation energy or thermal conductivity was compared.", "properties": {"density": {"bar": "met", "least_change_taken_as_resolved": "12%"}, "Young's modulus": {"bar": "missed, with an error in a change of 21% (23% among films), against a bar of 11% and 64% for predicting no change", "least_change_taken_as_resolved": "26%"}, "refractive index": {"bar": "missed, with an error in a change of 4.1% among films, against a bar of 3.5% and 19% for predicting no change", "least_change_taken_as_resolved": "7%"}, "dielectric constant κ": {"bar": "missed, with an error in a change of 37% (45% among films), against a bar of 15% and 90% for predicting no change", "least_change_taken_as_resolved": "57%"}, "Tauc gap": {"bar": "missed, with an error in a change of 23%, against a bar of 9% and 39% for predicting no change", "least_change_taken_as_resolved": "26%"}, "mean bond length": {"bar": "missed, with an error in a change of 2.7% among films, against a bar of 2% and 22% for predicting no change", "least_change_taken_as_resolved": "4%"}, "mean coordination number": {"bar": "missed, with an error in a change of 13% (15% among films), against a bar of 10% and 69% for predicting no change", "least_change_taken_as_resolved": "17%"}}}, "known_limit": "In the comparison with measurements, five of nine films with much La or Zr had a calculated κ of 1.6 to 1.8 times the measured one, though two of LaLuO₃ had a third too little. So a rise in κ that comes from adding either may not be real.", "atoms_in_the_cell": {"Hf": 13, "Mg": 7, "N": 4, "O": 57, "Zr": 15}, "density_g_per_cm3": 6.675, "youngs_modulus_gpa": 157.216, "mean_coordination": 6.029, "mean_bond_length_angstrom": 2.11, "formation_energy_ev_per_atom": -3.434, "static_dielectric_constant": 20.478, "refractive_index": 2.12, "tauc_gap_ev": 4.416, "bulk_modulus_gpa": 140.12, "shear_modulus_gpa": 59.869, "electronic_dielectric_constant": 4.334, "hse06_gap_between_levels_at_gamma_ev": 4.184, "failures": [], "structure_from_the_learned_potential": {"cubic_cell_side_angstrom": 10.647, "positions_angstrom": {"Hf": [[9.747, 6.517, 5.84], [8.095, 1.045, 7.322], [10.052, 3.036, 6.134], [9.962, 4.948, 3.133], [4.71, 4.49, 3.992], [8.034, 0.695, 10.634], [5.365, 8.425, 9.823], [5.113, 1.461, 5.079], [2.588, 9.918, 10.352], [4.791, 7.224, 2.249], [1.352, 1.185, 7.624], [10.408, 9.923, 2.745], [2.432, 3.884, 6.438]], "Mg": [[2.076, 2.206, 3.699], [0.169, 9.773, 5.826], [7.309, 3.768, 5.515], [7.141, 3.604, 9.025], [2.56, 3.483, 9.427], [0.029, 2.169, 1.388], [4.868, 5.335, 9.74]], "N": [[3.636, 8.289, 3.746], [9.265, 4.62, 5.117], [0.752, 3.6, 2.847], [0.758, 3.258, 7.857]], "O": [[3.337, 5.337, 5.293], [6.629, 8.197, 8.332], [1.147, 0.786, 2.59], [6.992, 9.465, 0.178], [8.379, 4.629, 10.209], [2.004, 10.284, 6.573], [9.094, 7.683, 9.967], [3.988, 2.152, 9.876], [6.676, 1.487, 1.443], [10.137, 0.86, 6.822], [3.979, 8.43, 0.84], [6.073, 6.829, 0.364], [9.389, 2.164, 10.347], [3.504, 0.377, 4.273], [3.095, 4.85, 8.081], [5.79, 5.381, 2.515], [0.301, 6.506, 4.075], [6.196, 2.124, 6.738], [9.639, 8.474, 1.636], [8.993, 10.336, 4.096], [6.524, 8.204, 2.767], [8.142, 6.598, 7.142], [1.215, 2.466, 5.46], [8.613, 7.668, 4.657], [6.381, 0.226, 4.052], [6.182, 2.88, 3.968], [4.317, 7.085, 8.66], [8.41, 2.012, 5.3], [1.464, 0.592, 9.49], [7.795, 9.871, 6.549], [5.593, 8.185, 5.726], [5.862, 3.76, 0.133], [3.271, 5.853, 2.871], [10.263, 8.251, 6.967], [8.51, 6.024, 1.952], [3.205, 2.175, 7.476], [3.273, 4.923, 0.043], [1.095, 9.198, 4.107], [8.68, 3.119, 7.759], [1.776, 8.221, 9.481], [1.049, 3.399, 0.093], [3.607, 0.382, 1.237], [3.672, 3.162, 2.39], [0.623, 6.037, 1.48], [1.073, 5.72, 6.464], [6.02, 4.929, 8.226], [8.754, 10.455, 8.914], [6.786, 1.51, 9.122], [1.388, 9.177, 1.241], [3.728, 2.939, 4.997], [5.997, 5.224, 5.412], [9.171, 0.688, 1.765], [4.847, 0.043, 6.588], [0.534, 5.908, 9.314], [8.541, 3.366, 2.501], [2.678, 7.723, 6.376], [4.326, 10.099, 9.219]], "Zr": [[2.088, 4.611, 1.578], [4.776, 2.171, 1.038], [3.686, 9.316, 5.696], [2.14, 6.629, 8.11], [7.341, 4.498, 1.322], [2.777, 9.882, 2.741], [8.62, 8.504, 8.156], [7.89, 1.442, 3.324], [7.211, 8.992, 4.735], [6.079, 6.5, 7.064], [4.869, 1.247, 8.268], [0.311, 7.454, 0.14], [2.214, 6.829, 4.537], [7.81, 7.815, 1.189], [10.175, 3.887, 9.431]]}}, "structure_relaxed_by_dft": {"cubic_cell_side_angstrom": 10.629, "positions_angstrom": {"Hf": [[9.726, 6.505, 5.835], [8.079, 1.036, 7.306], [10.034, 3.03, 6.125], [9.943, 4.938, 3.125], [4.715, 4.498, 3.993], [8.022, 0.687, 10.622], [5.346, 8.432, 9.816], [5.1, 1.466, 5.062], [2.563, 9.916, 10.311], [4.782, 7.207, 2.232], [1.358, 1.195, 7.59], [10.398, 9.877, 2.746], [2.436, 3.893, 6.41]], "Mg": [[2.091, 2.172, 3.71], [0.18, 9.75, 5.822], [7.288, 3.754, 5.531], [7.126, 3.599, 9.011], [2.547, 3.512, 9.408], [0.03, 2.154, 1.401], [4.88, 5.34, 9.745]], "N": [[3.649, 8.268, 3.737], [9.23, 4.612, 5.11], [0.771, 3.591, 2.869], [0.758, 3.263, 7.845]], "O": [[3.355, 5.351, 5.289], [6.609, 8.18, 8.333], [1.144, 0.771, 2.6], [6.965, 9.449, 0.184], [8.356, 4.624, 10.199], [2.007, 10.267, 6.551], [9.076, 7.679, 9.955], [3.969, 2.177, 9.838], [6.68, 1.528, 1.434], [10.118, 0.853, 6.805], [3.954, 8.456, 0.864], [6.028, 6.826, 0.359], [9.365, 2.166, 10.35], [3.495, 0.39, 4.238], [3.101, 4.843, 8.049], [5.793, 5.362, 2.5], [0.278, 6.495, 4.07], [6.185, 2.139, 6.719], [9.627, 8.408, 1.665], [8.982, 10.309, 4.098], [6.513, 8.179, 2.761], [8.12, 6.593, 7.128], [1.224, 2.44, 5.469], [8.604, 7.652, 4.643], [6.366, 0.225, 4.037], [6.177, 2.88, 3.959], [4.303, 7.081, 8.651], [8.39, 2.007, 5.296], [1.436, 0.607, 9.462], [7.787, 9.842, 6.542], [5.582, 8.179, 5.722], [5.842, 3.764, 0.117], [3.266, 5.852, 2.872], [10.263, 8.228, 6.965], [8.482, 5.981, 1.94], [3.209, 2.17, 7.427], [3.259, 4.951, 0.033], [1.114, 9.145, 4.11], [8.664, 3.107, 7.75], [1.776, 8.213, 9.468], [1.053, 3.388, 0.11], [3.583, 0.409, 1.206], [3.668, 3.163, 2.372], [0.624, 6.02, 1.498], [1.081, 5.706, 6.43], [6.005, 4.918, 8.209], [8.745, 10.44, 8.901], [6.774, 1.503, 9.11], [1.361, 9.174, 1.227], [3.719, 2.946, 4.969], [5.998, 5.223, 5.405], [9.161, 0.649, 1.759], [4.844, 0.053, 6.566], [0.542, 5.892, 9.309], [8.565, 3.325, 2.512], [2.672, 7.715, 6.372], [4.299, 10.091, 9.195]], "Zr": [[2.091, 4.592, 1.587], [4.755, 2.162, 1.025], [3.678, 9.301, 5.678], [2.152, 6.628, 8.102], [7.327, 4.432, 1.329], [2.791, 9.848, 2.707], [8.6, 8.492, 8.137], [7.888, 1.429, 3.327], [7.194, 8.97, 4.712], [6.045, 6.499, 7.062], [4.858, 1.259, 8.245], [0.311, 7.435, 0.151], [2.192, 6.822, 4.531], [7.8, 7.777, 1.177], [10.156, 3.876, 9.427]]}}, "run_times": ["melt and quench on the learned potential PET-MAD-S 1.6 (with VASP's single points, to correct its pressure), 6 runs (96 to 101 atoms): 6,429 to 9,370 s each on 4 vCPUs (AMD EPYC).", "r²SCAN+rVV10 relaxation in VASP, 6 runs (96 to 101 atoms): 229 to 1,396 s each on 16 vCPUs (AMD EPYC, Intel Xeon).", "r²SCAN response to a field in VASP, 4 runs (96 atoms): 1,296 to 2,192 s each on 16 vCPUs (AMD EPYC).", "r²SCAN+rVV10 force constants in VASP, 4 runs (96 atoms): 437 to 916 s each on 16 vCPUs (AMD EPYC, Intel Xeon).", "r²SCAN+rVV10 elastic constants in VASP, 5 runs (96 to 101 atoms): 882 to 1,302 s each on 16 vCPUs (AMD EPYC, Intel Xeon).", "HSE06 levels in VASP, 4 runs (96 atoms): 218 to 274 s each on 16 vCPUs (AMD EPYC, Intel Xeon).", "r²SCAN optical spectrum in VASP, 4 runs (96 atoms): 549 to 720 s each on 16 vCPUs (AMD EPYC, Intel Xeon).", "r²SCAN+rVV10 elastic constants in VASP, with no result: 809 s on 16 vCPUs (Intel Xeon)."]}